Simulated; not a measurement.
{"formula": "Li4Ca2ThAs4", "space_group": "Immm", "property": "effective masses", "method": {"name": "r²SCAN without spin–orbit coupling or phonons, as the bare bands' conductivity masses, averaged over each edge's carriers at 300 K", "program": "The DFT code and BoltzTraP2 26.3.1", "known_error": "We have no test on the bands of thorium, whose masses depend strongly on the functional."}, "notes": ["A carrier's mass is the harmonic mean over directions.", "The distance to the next band is the least at one k-point, among the states within 0.1 eV of the edge.", "In reality an actinide's 5f bands are much changed by spin–orbit coupling and by correlation, which are left out, so the figures for any edge that is made of them are only a rough guide.", "Coordinates of k are in the reciprocal axes of the conventional cell."], "values": {"electron_mass_mₑ": 0.3, "electron_masses_by_direction_mₑ": {"along b": 0.18, "along a": 0.24, "along c": 43}, "electron_density_of_states_mass_mₑ": 0.8, "effective_density_of_conduction_states_at_300_K_per_cm3": 1.8e+19, "conduction_bottom_at": "Γ", "distance_to_the_next_conduction_band_eV": 1.16, "hole_mass_mₑ": 0.41, "hole_masses_by_direction_mₑ": {"along b": 0.23, "along a": 0.39, "along c": 2.0}, "hole_density_of_states_mass_mₑ": 0.85, "effective_density_of_valence_states_at_300_K_per_cm3": 2e+19, "valence_top_at": "near k = (0.2, 0, 0)", "distance_to_the_next_valence_band_eV": 0.42}, "structure": {"cell": {"a": 4.161, "b": 7.738, "c": 13.983}, "sites": [["Li", "8l", 0, 0.1898, 0.1798], ["Ca", "4i", 0, 0, 0.3831], ["Th", "2b", 0, 0.5, 0.5], ["As", "4g", 0, 0.2717, 0], ["As", "4j", 0.5, 0, 0.2215]], "relaxed_in": "r²SCAN", "starting_structure": "a calculated one, made by putting other elements into a structure from the Materials Project or the Crystallography Open Database and relaxing it with the learned potential PET-OMat"}, "ground_state": {"method": "r²SCAN", "program": "dft", "energy_above_hull_meV_per_atom": 22, "magnetic_order": "none"}, "notes_on_the_results": {"notes": ["The remaining notes are on the crystal's structure and ground state.", "At its size, the gap in r²SCAN is typically 20 to 40% too narrow, by our tests, and can be under half the real one."]}, "run_times": {"this_property": ["r²SCAN single point with band energies (11 atoms, 120 k-points, bands at 51 k-points): 28 s on 4 vCPUs (Intel Xeon).", "r²SCAN single point with band energies, 5 runs (11 atoms, 120 k-points): from 7 s (bands at 249 k-points) to 17 s (bands at 320 k-points) on 16 vCPUs, summing to 62 s.", "BoltzTraP2, band interpolation and Boltzmann transport (11 atoms, 4 bands, 739 irreducible k-points): 25 s on 4 vCPUs (AMD EPYC).", "Together these used 20 vCPU-minutes."]}}